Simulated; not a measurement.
{"formula": "ZnSiSb2", "space_group": "I-42d", "property": "point defect", "of": {"defect": "P on Si's site"}, "method": {"name": "HSE06 supercell at one k-point, with the atoms held where r²SCAN+rVV10 left them after a search in PBEsol, and corrected for its size", "program": "VASP 6.6.1, with our DFT code for the band gap and the permittivities, and pydefect 0.10.1 for the correction"}, "notes": ["Charges from +1 to −3 were calculated, in a supercell of 48 atoms whose images lie 11.2 Å apart. There, at one mean-value k-point, away from Γ, VASP relaxed 20 defect structures with PBEsol, and then, with r²SCAN+rVV10, the best at each charge that the defect held. A relaxation stops, often at its first step in the second functional, once it is predicted to gain under 4 meV more in the first or 8 meV in the second, and that gain is counted. One that runs out of steps may have up to 50 meV left. The size correction (after Kumagai and Oba) uses a static permittivity of 14.8 to 15.1 by axis.", "Only the nearest neighbours are listed, so longer bonds may be left out.", "The remaining notes are on the crystal's structure and ground state.", "Without spin–orbit coupling, a narrow gap in r²SCAN+rVV10 of a compound of Sb, Te, Hg or Tl can be too wide as well as too narrow.", "With spin–orbit coupling a gap in r²SCAN+rVV10 is usually too narrow, so it needn't be nearer the real one than the gap without."], "caution": "Some of these results are doubtful; see the notes after them.", "values": {"host_band_gap_eV": 1.18, "stable_charges": [1, 0, -1], "transition_levels": [{"charges": "+1/0", "above_valence_band_eV": 0.78, "below_conduction_band_eV": 0.4}, {"charges": "0/-1", "above_valence_band_eV": 1.0, "below_conduction_band_eV": 0.17}]}, "structure": {"cell": {"a": 6.038, "c": 11.898}, "sites": [["Zn", "4a", 0, 0, 0], ["Si", "4b", 0, 0, 0.5], ["Sb", "8d", 0.2541, 0.25, 0.125]], "relaxed_in": "r²SCAN+rVV10", "starting_structure": "a calculated one from the Alexandria database"}, "ground_state": {"method": "r²SCAN+rVV10", "program": "our DFT code", "energy_above_hull_meV_per_atom": 40, "magnetic_order": "none"}, "notes_on_the_results": {"notes": ["VASP then ran HSE06 on five of the defect's structures and on the perfect cell, with the atoms held. Those are the states that were stable in r²SCAN or might become so, and the hybrid hasn't tested any other charge. The valence-band top is the perfect cell's highest level, moved by r²SCAN's step from its k-point to the true top, and the gap of 1.2 eV is HSE06's by our DFT code. These values leave out spin–orbit coupling, which narrows the ground state's gap by 0.19 eV.", "As the Fermi level rises through the gap, the defect's charge goes from +1 to 0, then −1. (+1/0) lies 0.78 eV above the valence-band top and 0.40 eV below the conduction-band bottom. (0/−1) lies 1.00 eV above the valence-band top and 0.17 eV below the conduction-band bottom.", "Counting from the valence-band top, the study from r²SCAN+rVV10's energies, in the same gap, has (+1/0) at 0.64 eV; (0/−1) at 0.91 eV.", "At a charge of +1, it has 4 Sb at 2.60 Å, where Si had 4 Sb at 2.59 Å. At a charge of 0, with one unpaired electron and 73% of the atoms' spin on four Sb and one P, it has 4 Sb at 2.64 Å, where Si had 4 Sb at 2.59 Å. At a charge of −1, it has 3 Sb at 2.56 Å and 1 Zn at 3.11 Å, where Si had 4 Sb at 2.59 Å (of which 1 Sb is now 3.80 Å away), and lies 1.6 Å off the site.", "The charge 0 is stable by only 0.11 eV, which is within this method's error, so it may not be stable at all."], "on_the_method": {"known_error": "Twenty donors' levels were 0.13 eV from measured ones on average, but the eight deeper than 0.1 eV were 0.3 off and the worst 1.2."}}, "run_times": {"this_property": ["Our DFT code, r²SCAN single point, 2 runs (8 atoms): 7 s (75 k-points) and 12 s (200 k-points) on 4 vCPUs (AMD EPYC).", "Our DFT code, r²SCAN single point with band energies, 2 runs (8 atoms, 5×5×5 k-mesh): 12 s (bands at 24 k-points) and 17 s (bands at 70 k-points) on 4 vCPUs (AMD EPYC).", "Our DFT code, HSE06 single point with band energies (8 atoms, 75 k-points, bands at 5 k-points): 73 s on 16 vCPUs (Intel Xeon).", "Our DFT code, r²SCAN single point with band energies (8 atoms, 5×5×5 k-mesh, bands at 4 k-points): 13 s on 4 vCPUs (Intel Xeon).", "Our DFT code, r²SCAN DFPT Γ-point phonons, permittivity and Born charges with their ground state (8 atoms, 5×5×5 k-mesh, 9×9×9 k-mesh for the density and further k-points of its own for the field's response): 2.8 min on 16 vCPUs (Intel Xeon).", "pydefect, finite-size charge corrections, 25 runs: 1 to 3 s each on 4 vCPUs, summing to 59 s.", "Its runs, timed or not, include those on the perfect crystal, and the semilocal search for the defect's structures."]}}